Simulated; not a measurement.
{"material": "LaC₂ on GaN(000-1)", "family": "contacts to nitride semiconductors", "design": {"semiconductor": "GaN", "face": "(000-1)", "contact": "LaC2"}, "name": "LaC₂ on GaN(000-1)", "semiconductor": "GaN", "semiconductor_face": "(000-1)", "contact": "LaC2", "contact_structure": "relaxed from COD 4124622", "contact_space_group": "I4/mmm", "spin": "none, so any magnetic order is left out", "terminating_element": null, "segregated_element": null, "method": "Periodic cells of alternating semiconductor and contact, each with two interfaces and its own orientation of the contact, which takes the strain. The learned potential PET-MAD chose each cell's endings and arrangement. Our DFT code then relaxed all but the semiconductor's middle in r²SCAN (PAW, 480 eV). A barrier joins r²SCAN's Fermi level to the bulk's HSE06 band edges through the electrostatic potential in that middle, with spin–orbit coupling in the valence edge. It is the named face's, and the interface energy is the mean of that face's and the opposite one's. The interface energy is against the bulk semiconductor and the strained contact, whose strain energy is the learned potential's, at the chemical potentials given, which are in the middle of any range that is left free, and against the pure element for any added atoms. That with no reservoir has each cell at the potentials that favour it least, of those that the two crystals allow. A relaxation has settled once its forces are under 0.12 eV/Å and the next step promises under 0.03 eV, or once they are under 0.35 eV/Å and two steps have gained under 0.03 eV.", "check_against_measurements": {"summary": "This method failed its comparison with measurements on such contacts. Against published electron barriers of 13 contacts on GaN and AlN, it was 1.16 eV off (root mean square), though studies of n-type and p-type layers differ by more than that among themselves. Within one study, the difference between two contacts was 1.00 eV off, which is worse than the 0.42 eV of predicting none. AlGaN₂, BN, most compounds and interface energies are unchecked. That comparison came before the search was made to favour stoichiometric faces, and a rerun of most of its cases was still worse than predicting none. The calculated gaps of GaN and AlN are 3.15 and 5.61 eV, against a measured 3.43 (Liu et al., MRS Proceedings) and 6.02 (Physical Review B 82, 075208, 2010). So these values are this method's, and aren't known to be a real contact's.", "properties": {}}, "notes": ["with one cell, the barrier is that of the arrangement found, and another search could give a different one", "on this polar face the barrier is rough, as the potential's slope in the semiconductor's middle is followed in a straight line to the face", "every interface is clean and at 0 K; the search lets the outer 3 to 4 Å of each crystal mix, which for a reactive metal can take up most or all of the contact, as that may be only 11 Å thick", "the search is short and can miss the lowest arrangement, and the barriers have no image lowering or band bending", "the k-mesh is shifted to leave out the zone's centre, so states at a band's very edge aren't sampled; a negative barrier means that the Fermi level lies in the band, and its size is rough", "VASP supplied the band edges' small steps from the k-mesh to the true extrema, and the spin–orbit shift", "in choosing the cells, any more or less N than a stoichiometric face has was priced at whichever end of the semiconductor's range of chemical potentials favours it least", "the search could add or remove outer atoms, so the element that meets the contact needn't be the one that usually ends this face"], "electron_barrier_eV": 0.47, "hole_barrier_eV": 2.68, "hse06_band_gap_eV": 3.15, "interface_energy_J_per_m2": 0.21, "interface_energy_with_no_reservoir_J_per_m2": 1.06, "values_are": "means over the cells", "cells_without_a_result": 0, "barrier_standard_error_eV": 0.27, "barrier_standard_error_is": "from the 0.27 eV by which such a contact's cells usually scatter", "chemical_potentials_against_the_elements_eV": {"Ga": -0.65, "N": -0.65, "La": -0.6, "C": -0.3}, "cells": [{"contact_face": "(001)", "contact_strains_percent": [-1.2, -5.0], "area_angstrom2": 44.0, "formula": "C21Ga45La15N48", "electron_barrier_eV": 0.47, "hole_barrier_eV": 2.68, "interface_energy_J_per_m2": 0.21, "rough_electron_barrier_at_the_opposite_face_eV": 0.47, "k_mesh": [6, 4, 1], "largest_force_eV_per_angstrom": 0.124, "relaxation_settled": true, "thickest_mixed_layer_angstrom": 0.0, "contact_atoms": 36, "contact_atoms_over_3.6_angstrom_from_the_semiconductors": 27, "structure_from_the_learned_potential": {"lattice_angstrom": [[4.783, 2.761, 0.0], [-6.377, 5.523, 0.0], [-2.029, 2.205, 38.987]], "species": ["C", "C", "C", "C", "La", "La", "La", "N", "N", "N", "Ga", "Ga", "Ga", "N", "N", "N", "N", "N", "Ga", "Ga", "Ga", "Ga", "Ga", "Ga", "N", "Ga", "N", "N", "N", "N", "Ga", "Ga", "Ga", "Ga", "Ga", "N", "N", "N", "N", "N", "Ga", "Ga", "Ga", "Ga", "Ga", "N", "N", "N", "N", "N", "Ga", "Ga", "Ga", "Ga", "Ga", "N", "N", "N", "N", "N", "Ga", "Ga", "Ga", "Ga", "Ga", "N", "N", "N", "N", "N", "Ga", "Ga", "Ga", "Ga", "Ga", "N", "N", "N", "N", "N", "Ga", "Ga", "Ga", "Ga", "Ga", "N", "N", "N", "N", "N", "Ga", "Ga", "Ga", "Ga", "Ga", "N", "N", "N", "N", "N", "La", "La", "La", "C", "C", "C", "C", "C", "La", "La", "La", "C", "C", "C", "C", "C", "C", "La", "La", "La", "C", "C", "C", "C", "C", "C", "La", "La", "La"], "cartesian_positions_angstrom": [[-4.265, 6.698, -15.966], [-1.546, 1.972, -15.84], [-0.458, 5.747, -15.95], [-2.856, 4.453, -13.87], [-4.352, 6.646, -13.426], [-0.621, 5.963, -13.449], [-1.682, 1.927, -13.277], [-1.697, 8.134, -12.917], [1.281, 3.264, -12.791], [-2.83, 4.491, -12.563], [-1.624, 8.228, -10.948], [1.511, 2.866, -10.871], [-3.144, 5.395, -10.713], [1.6, 0.921, -10.313], [3.185, 3.669, -10.171], [-1.616, 6.437, -10.115], [0.025, 3.691, -9.945], [-3.209, 3.691, -9.854], [-1.603, 2.805, -10.228], [0.052, 5.52, -10.575], [1.59, 0.919, -8.22], [3.197, 3.631, -8.111], [-1.607, 6.442, -8.111], [0.036, 3.686, -7.979], [-1.588, 2.728, -7.483], [-3.215, 3.703, -7.92], [-0.035, 5.524, -7.42], [0.025, 0.001, -7.528], [1.619, 2.723, -7.491], [-3.21, 5.566, -7.476], [-3.195, 5.547, -5.495], [-1.59, 2.744, -5.483], [-0.017, 5.524, -5.459], [0.013, 0.003, -5.526], [1.609, 2.743, -5.502], [-4.79, 6.44, -4.88], [-3.185, 3.688, -4.897], [-1.603, 6.456, -4.881], [3.196, 3.668, -4.893], [0.008, 3.67, -4.891], [-4.783, 6.443, -2.917], [-3.188, 3.682, -2.917], [-1.594, 6.443, -2.917], [3.188, 3.682, -2.917], [0.0, 3.682, -2.917], [-3.188, 5.522, -2.277], [-1.594, 2.761, -2.277], [0.0, 5.522, -2.277], [0.0, 0.0, -2.277], [1.594, 2.761, -2.277], [-3.188, 5.522, -0.32], [-1.594, 2.761, -0.32], [0.0, 5.522, -0.32], [0.0, 0.0, -0.32], [1.594, 2.761, -0.32], [-4.783, 6.443, 0.32], [-3.188, 3.682, 0.32], [-1.594, 6.443, 0.32], [3.188, 3.682, 0.32], [0.0, 3.682, 0.32], [-4.783, 6.443, 2.277], [-3.188, 3.682, 2.277], [-1.594, 6.443, 2.277], [3.188, 3.682, 2.277], [0.0, 3.682, 2.277], [-3.188, 5.522, 2.917], [-1.594, 2.761, 2.917], [0.0, 5.522, 2.917], [0.0, 0.0, 2.917], [1.594, 2.761, 2.917], [-3.19, 5.524, 4.858], [-1.588, 2.764, 4.862], [0.001, 5.52, 4.858], [-0.004, 0.006, 4.858], [1.596, 2.771, 4.862], [-4.787, 6.449, 5.503], [-3.188, 3.678, 5.505], [-1.592, 6.445, 5.503], [3.188, 3.688, 5.529], [0.002, 3.683, 5.533], [-3.185, 3.668, 7.433], [1.581, 0.937, 7.43], [-1.59, 6.446, 7.43], [0.008, 3.682, 7.476], [3.186, 3.698, 7.47], [-3.202, 5.518, 8.045], [-0.001, 5.532, 8.119], [4.781, 2.761, 8.101], [-1.596, 2.783, 8.143], [1.608, 2.756, 8.138], [-3.248, 5.502, 9.931], [-0.043, 5.562, 10.042], [-1.596, 8.225, 10.016], [-1.576, 2.842, 10.082], [1.661, 2.742, 10.076], [-1.662, 6.412, 10.736], [3.217, 3.758, 10.781], [0.077, 3.685, 10.78], [-3.214, 3.713, 10.844], [-4.787, 6.404, 10.806], [-0.074, 1.364, 12.641], [1.208, 4.702, 12.673], [-2.818, 5.597, 12.776], [2.757, 2.596, 13.811], [-0.957, 3.637, 13.844], [-3.693, 4.343, 15.022], [3.456, 2.479, 14.957], [-0.301, 3.43, 14.997], [-2.313, 1.975, 16.016], [1.428, 1.084, 16.044], [-1.247, 5.661, 16.043], [3.882, 2.442, 16.221], [-3.657, 4.258, 16.328], [0.123, 3.354, 16.259], [-2.268, 1.957, 18.523], [1.464, 1.058, 18.572], [-1.226, 5.638, 18.535], [-3.593, 4.246, 19.172], [0.125, 3.355, 19.129], [3.865, 2.424, 19.152], [-2.253, 1.958, 19.817], [1.486, 1.043, 19.858], [-1.208, 5.637, 19.832], [-3.585, 4.235, 21.851], [0.129, 3.343, 21.728], [3.876, 2.424, 21.738], [1.486, 1.039, 22.532], [-1.208, 5.647, 22.327], [-2.248, 1.93, 22.314]]}, "structure_relaxed_in_r2scan": {"lattice_angstrom": [[4.783, 2.761, 0.0], [-6.377, 5.523, 0.0], [-2.032, 2.549, 39.137]], "species": ["C", "C", "C", "C", "La", "La", "La", "N", "N", "N", "Ga", "Ga", "Ga", "N", "N", "N", "N", "N", "Ga", "Ga", "Ga", "Ga", "Ga", "Ga", "N", "Ga", "N", "N", "N", "N", "Ga", "Ga", "Ga", "Ga", "Ga", "N", "N", "N", "N", "N", "Ga", "Ga", "Ga", "Ga", "Ga", "N", "N", "N", "N", "N", "Ga", "Ga", "Ga", "Ga", "Ga", "N", "N", "N", "N", "N", "Ga", "Ga", "Ga", "Ga", "Ga", "N", "N", "N", "N", "N", "Ga", "Ga", "Ga", "Ga", "Ga", "N", "N", "N", "N", "N", "Ga", "Ga", "Ga", "Ga", "Ga", "N", "N", "N", "N", "N", "Ga", "Ga", "Ga", "Ga", "Ga", "N", "N", "N", "N", "N", "La", "La", "La", "C", "C", "C", "C", "C", "La", "La", "La", "C", "C", "C", "C", "C", "C", "La", "La", "La", "C", "C", "C", "C", "C", "C", "La", "La", "La"], "cartesian_positions_angstrom": [[-4.189, 6.496, -16.007], [-1.497, 1.8, -15.96], [-0.386, 5.496, -16.06], [-2.794, 4.211, -13.871], [-4.332, 6.479, -13.432], [-0.629, 5.856, -13.554], [-1.63, 1.706, -13.342], [-1.637, 7.995, -12.87], [1.353, 3.081, -12.786], [-2.737, 4.242, -12.58], [-1.613, 8.185, -10.912], [1.505, 2.838, -10.863], [-3.144, 5.402, -10.634], [1.594, 0.909, -10.259], [3.186, 3.687, -10.194], [-1.617, 6.426, -10.054], [0.006, 3.678, -9.968], [-3.209, 3.678, -9.844], [-1.632, 2.854, -10.478], [0.063, 5.519, -10.702], [1.593, 0.919, -8.213], [3.198, 3.663, -8.171], [-1.601, 6.438, -8.107], [0.012, 3.677, -8.042], [-1.584, 2.725, -7.437], [-3.202, 3.68, -7.954], [-0.029, 5.512, -7.407], [0.014, 0.01, -7.512], [1.622, 2.74, -7.495], [-3.21, 5.551, -7.45], [-3.198, 5.538, -5.502], [-1.587, 2.738, -5.492], [-0.014, 5.515, -5.473], [0.006, 0.005, -5.54], [1.609, 2.746, -5.528], [-4.792, 6.441, -4.868], [-3.184, 3.683, -4.872], [-1.601, 6.453, -4.867], [3.193, 3.664, -4.869], [0.01, 3.666, -4.869], [-4.783, 6.443, -2.917], [-3.188, 3.682, -2.917], [-1.594, 6.443, -2.917], [3.188, 3.682, -2.917], [0.0, 3.682, -2.917], [-3.188, 5.522, -2.277], [-1.594, 2.761, -2.277], [0.0, 5.522, -2.277], [0.0, 0.0, -2.277], [1.594, 2.761, -2.277], [-3.188, 5.522, -0.32], [-1.594, 2.761, -0.32], [0.0, 5.522, -0.32], [0.0, 0.0, -0.32], [1.594, 2.761, -0.32], [-4.783, 6.443, 0.32], [-3.188, 3.682, 0.32], [-1.594, 6.443, 0.32], [3.188, 3.682, 0.32], [0.0, 3.682, 0.32], [-4.783, 6.443, 2.277], [-3.188, 3.682, 2.277], [-1.594, 6.443, 2.277], [3.188, 3.682, 2.277], [0.0, 3.682, 2.277], [-3.188, 5.522, 2.917], [-1.594, 2.761, 2.917], [0.0, 5.522, 2.917], [0.0, 0.0, 2.917], [1.594, 2.761, 2.917], [-3.19, 5.517, 4.868], [-1.589, 2.759, 4.871], [0.001, 5.515, 4.87], [-0.004, -0.002, 4.869], [1.594, 2.763, 4.871], [-4.786, 6.442, 5.495], [-3.186, 3.674, 5.5], [-1.594, 6.438, 5.498], [3.188, 3.682, 5.513], [0.002, 3.678, 5.522], [-3.185, 3.662, 7.449], [1.584, 0.919, 7.442], [-1.595, 6.434, 7.447], [0.008, 3.673, 7.487], [3.186, 3.69, 7.472], [-3.202, 5.507, 8.048], [0.0, 5.522, 8.095], [4.777, 2.753, 8.077], [-1.594, 2.769, 8.124], [1.611, 2.745, 8.107], [-3.241, 5.498, 9.97], [-0.044, 5.558, 10.05], [-1.608, 8.213, 10.02], [-1.569, 2.807, 10.099], [1.652, 2.714, 10.072], [-1.663, 6.4, 10.691], [3.211, 3.722, 10.771], [0.072, 3.681, 10.729], [-3.204, 3.687, 10.811], [-4.806, 6.391, 10.759], [-0.025, 1.195, 12.746], [1.246, 4.59, 12.651], [-2.794, 5.451, 12.877], [2.734, 2.532, 13.78], [-0.808, 3.522, 13.838], [-3.512, 4.535, 15.187], [3.444, 2.544, 14.918], [-0.213, 3.465, 15.045], [-2.286, 2.137, 16.064], [1.513, 1.182, 16.165], [-1.159, 5.814, 16.042], [3.966, 2.633, 16.135], [-3.608, 4.392, 16.511], [0.147, 3.471, 16.32], [-2.226, 2.067, 18.568], [1.525, 1.181, 18.684], [-1.178, 5.807, 18.549], [-3.546, 4.381, 19.168], [0.18, 3.482, 19.214], [3.922, 2.573, 19.224], [-2.19, 2.1, 19.862], [1.555, 1.193, 19.972], [-1.152, 5.754, 19.84], [-3.538, 4.392, 21.884], [0.177, 3.492, 21.824], [3.942, 2.56, 21.776], [1.516, 1.202, 22.628], [-1.158, 5.775, 22.324], [-2.183, 2.072, 22.327]]}}], "notes_on_the_results": {"notes": ["the search could add or remove atoms at the chemical potentials given, as if from a reservoir, and the interface energy includes what that gained; had the two crystals been their only source, with pure elements left over, the same cells would give 1.06 J/m², or less if those elements reacted in turn"]}, "run_times": ["structure search with the learned potential PET-MAD, 2 runs (96 to 129 atoms): 691 to 717 s each on 16 vCPUs (AMD EPYC).", "r²SCAN relaxation in our DFT code (129 atoms): 462 s on 16 vCPUs (Intel Xeon).", "r²SCAN single point in our DFT code (129 atoms): 589 s on 16 vCPUs (AMD EPYC)."]}